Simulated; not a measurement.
{"formula": "C4H12AlN", "space_group": "P2_1/c", "property": "orbital make-up of the electronic states", "method": {"name": "r²SCAN+rVV10, with Löwdin's projections of the states", "program": "our DFT code", "known_error": "In our tests on 61 crystals, our DFT code and VASP agreed within 0.05 eV on a centre and 1 point on a share nine times in ten, but another choice of orbitals often changes a share by 10 to 60% of itself, and typically moves a centre by 0.1 eV, or by 0.3 for an early metal's d and 0.7 for a metal's p."}, "notes": ["Our DFT code projects the states on free atoms' orbitals, made orthogonal by Löwdin's method, and our own script averages over energy, so counts and shares are approximate.", "A shell's centre is the mean energy of the middle 80% of its filled states, over all its element's atoms, and its marks are the means around their 10% and 90% points. Its count includes its share of the bonds, so a formally empty shell has one too.", "What a shell has below the lowest energy that is counted, as in the 2s bands of N, O and F, is left out, so its count can be short.", "Energies are from the valence-band top, and states are counted down to −12 eV. A shell may have gaps between its marks, so its centre is a mean and needn't be a level. Weight in a distant band can pull a mark far out, and the centre too.", "The shares of the highest filled and the lowest empty state are means over any states that are degenerate with them. Those within 0.3 eV can differ, since a flatter band nearby can outweigh that state.", "The rest of the states lies in shells that aren't named, such as most elements' outer s, or in no orbital, as between the atoms.", "The remaining notes are on the crystal's structure and ground state.", "In a crystal of molecules, the gap in r²SCAN+rVV10 was typically 35 to 45% narrower than by G₀W₀ in our tests."], "structure": {"cell": {"a": 7.145, "b": 12.754, "c": 6.946, "beta": 86.08}, "sites": [["N", "4e", 0.134, 0.0052, 0.1347], ["H", "4e", 0.0405, 0.6301, 0.7839], ["H", "4e", 0.0998, 0.6871, 0.415], ["H", "4e", 0.1373, 0.1877, 0.3518], ["H", "4e", 0.1247, 0.5322, 0.9334], ["H", "4e", 0.266, 0.5152, 0.2283], ["H", "4e", 0.2556, 0.1408, 0.0116], ["H", "4e", 0.3395, 0.6835, 0.9057], ["H", "4e", 0.3779, 0.2163, 0.3005], ["H", "4e", 0.3119, 0.1056, 0.4413], ["H", "4e", 0.369, 0.6674, 0.653], ["H", "4e", 0.4188, 0.0547, 0.1036], ["H", "4e", 0.4549, 0.571, 0.8086], ["Al", "4e", 0.1167, 0.5636, 0.3851], ["C", "4e", 0.1513, 0.5715, 0.7944], ["C", "4e", 0.2756, 0.1528, 0.3181], ["C", "4e", 0.2792, 0.0891, 0.1332], ["C", "4e", 0.3404, 0.6258, 0.7897]], "relaxed_in": "r²SCAN+rVV10", "starting_structure": "a measured one from the Crystallography Open Database"}, "values": {"filled_shells": {"N 2p": {"electrons_per_atom": 4.0, "centre_eV": -3.61, "lower_mark_eV": -8.1, "upper_mark_eV": -0.4}, "H 1s": {"electrons_per_atom": 0.8, "centre_eV": -3.63, "lower_mark_eV": -8.7, "upper_mark_eV": -0.8}, "Al 3p": {"electrons_per_atom": 1.3, "centre_eV": -1.46, "lower_mark_eV": -5.1, "upper_mark_eV": -0.5}, "C 2p": {"electrons_per_atom": 3.1, "centre_eV": -4.24, "lower_mark_eV": -7.3, "upper_mark_eV": -2.1}}, "shares_within_0.3_eV_of_the_valence_band_top_percent": {"N 2p": 46, "H 1s": 29, "C 2p": 13, "Al 3p": 10, "the rest": 2}, "shares_within_0.3_eV_of_the_conduction_band_bottom_percent": {"Al 3p": 42, "H 1s": 16, "C 2p": 9, "N 2p": 2, "the rest": 31}, "shares_of_the_highest_filled_state_percent": {"N 2p": 44, "H 1s": 32, "C 2p": 12, "Al 3p": 10, "the rest": 2}, "shares_of_the_lowest_empty_state_percent": {"Al 3p": 48, "H 1s": 12, "C 2p": 9, "N 2p": 2, "the rest": 29}}, "ground_state": {"method": "r²SCAN+rVV10", "program": "our DFT code", "energy_above_hull_meV_per_atom": 216, "magnetic_order": "none"}, "notes_on_the_results": {"notes": ["The remaining notes are on the crystal's structure and ground state.", "Its volume ends 10% smaller than in the measured structure from which it began. The calculation leaves out thermal and zero-point expansion."]}, "run_times": {"this_property": ["Our DFT code, r²SCAN+rVV10 single point with density of states (72 atoms, 48 k-points, 320-point k-mesh for the density of states): 92 s on 16 vCPUs (AMD EPYC)."]}}